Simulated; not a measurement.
{"formula": "NbV4Ga", "space_group": "Cmmm", "property": "orbital make-up of the electronic states", "method": {"name": "r²SCAN, with Löwdin's projections of the states", "program": "our DFT code", "known_error": "In our tests on 61 crystals, our DFT code and VASP agreed within 0.05 eV on a centre and 1 point on a share nine times in ten, but another choice of orbitals often changes a share by 10 to 60% of itself, and typically moves a centre by 0.1 eV, or by 0.3 for an early metal's d and 0.7 for a metal's p."}, "notes": ["Our DFT code projects the states on free atoms' orbitals, made orthogonal by Löwdin's method, and our own script averages over energy, so counts and shares are approximate.", "A shell's centre is the mean energy of the middle 80% of its filled states, over all its element's atoms, and its marks are the means around their 10% and 90% points. Its count includes its share of the bonds, so a formally empty shell has one too.", "Energies are from the Fermi level, and states are counted down to −17 eV. A shell may have gaps between its marks, so its centre is a mean and needn't be a level. Weight in a distant band can pull a mark far out, and the centre too.", "Densities of states are of both spins, and are converged to about 5%, except beside narrow peaks and in dips. Those at the Fermi level are averaged over about 0.1 eV, so beside a steep edge they take in its tail.", "The rest of the states lies in shells that aren't named, such as most elements' outer s, or in no orbital, as between the atoms. Most metals' empty p shells aren't projected on, so their neighbours' counts and shares take in part of that weight.", "The remaining notes are on the crystal's structure and ground state.", "r²SCAN can give a metal moments that are too large, or that the real one lacks, and can choose the wrong order."], "caution": "The crystal's structure or ground state is in some doubt; see the notes after the results.", "structure": {"cell": {"a": 4.366, "b": 9.308, "c": 4.322}, "sites": [["Nb", "2a", 0, 0, 0], ["V", "4i", 0, 0.3232, 0], ["V", "4j", 0, 0.1726, 0.5], ["Ga", "2c", 0.5, 0, 0.5]], "relaxed_in": "r²SCAN", "starting_structure": "a calculated one from the Alexandria database"}, "values": {"filled_shells": {"Nb 4d": {"electrons_per_atom": 4.5, "centre_eV": -2.11, "lower_mark_eV": -4.1, "upper_mark_eV": -0.7}, "V 3d": {"electrons_per_atom": 3.9, "centre_eV": -1.73, "lower_mark_eV": -3.4, "upper_mark_eV": -0.4}, "Ga 4s": {"electrons_per_atom": 1.2, "centre_eV": -7.33, "lower_mark_eV": -8.3, "upper_mark_eV": -3.9}, "Ga 4p": {"electrons_per_atom": 2.7, "centre_eV": -3.0, "lower_mark_eV": -4.8, "upper_mark_eV": -1.0}}, "states_at_the_fermi_level_per_eV_per_atom": 0.88, "mean_states_per_eV_per_atom_in_ranges_from_the_fermi_level": {"−1.5 to 0 eV": 1.07, "−0.3 to 0 eV": 0.93, "0 to 0.3 eV": 0.9, "0 to 1.5 eV": 0.88}, "shares_at_the_fermi_level_percent": {"V 3d": 80, "Nb 4d": 8, "Ga 4p": 3, "Ga 4s": 1, "the rest": 8}, "states_at_the_fermi_level_per_eV_per_atom_of_its_element": {"Nb 4d": 0.44, "V 3d": 1.05, "Ga 4s": 0.043, "Ga 4p": 0.16}}, "ground_state": {"method": "r²SCAN", "program": "our DFT code", "energy_above_hull_meV_per_atom": 95, "magnetic_order": "antiferromagnetic", "kind_of_order_is_decided_in_this_method": false}, "notes_on_the_results": {"notes": ["Within 1.5 eV of the Fermi level the density of states, per eV and atom and averaged over about 0.1 eV, is highest (1.74) at −1.35 eV. It stays above half of that from −2.43 to −0.83 eV, which reaches beyond those 1.5 eV. Within 1.5 eV of the Fermi level it is lowest (0.46) at +0.95 eV.", "The remaining notes are on the crystal's structure and ground state.", "The magnetic order is undecided, since the lowest states are too close to rank with confidence."]}, "run_times": {"this_property": ["Our DFT code, r²SCAN single point with density of states (12 atoms, 256 k-points, 1,575-point k-mesh for the density of states, spin-polarised): 40 s on 16 vCPUs (AMD EPYC)."]}}